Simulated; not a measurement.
{"formula": "Sc3Ti", "space_group": "Pmm2", "property": "electric field gradients and quadrupole couplings", "method": {"name": "r²SCAN", "program": "dft", "known_error": "In our tests on 74 crystals, none a known magnet or with a U, 83 quadrupole couplings lay typically 10% from the measured ones, but small ones can be far off, and in four salts with nearly degenerate d orbitals Fe's Mössbauer splittings were mostly 1.6 to 3 times too large."}, "notes": ["The gradients are for atoms at rest. Vzz is the tensor's principal value of largest size. A coupling is the size of eQVzz/h, for the isotope's tabulated quadrupole moment Q (Stone, IAEA, INDC(NDS)-0833, 2021). A site's number counts its element's sites in the structure's order.", "The remaining notes are on the crystal's structure and ground state.", "r²SCAN can give a metal moments that are too large, or that the real one lacks, and can choose the wrong order."], "caution": "Some of these results are doubtful; see the notes after them.", "values": {"sites": {"Sc1": {"Vzz_1e21_V_per_m2": 1.23, "asymmetry": 0.15, "Vzz_axis": "along c", "isotope": "45Sc", "quadrupole_coupling_size_MHz": 6.56, "highest_NQR_line_MHz": 1.4}, "Sc2": {"Vzz_1e21_V_per_m2": 1.84, "asymmetry": 0.44, "Vzz_axis": "along b", "isotope": "45Sc", "quadrupole_coupling_size_MHz": 9.77, "highest_NQR_line_MHz": 2.05}, "Sc3": {"Vzz_1e21_V_per_m2": 1.38, "asymmetry": 0.98, "isotope": "45Sc", "quadrupole_coupling_size_MHz": 7.33, "highest_NQR_line_MHz": 1.41}, "Ti": {"Vzz_1e21_V_per_m2": -1.72, "asymmetry": 0.68, "isotope": "49Ti", "quadrupole_coupling_size_MHz": 10.3, "highest_NQR_line_MHz": 2.1}}}, "structure": {"cell": {"a": 3.26, "b": 5.106, "c": 5.542}, "sites": [["Sc", "1a", 0, 0, 0], ["Sc", "1b", 0, 0.5, 0.3305], ["Sc", "1c", 0.5, 0, 0.5096], ["Ti", "1d", 0.5, 0.5, 0.8367]], "relaxed_in": "r²SCAN", "starting_structure": "a calculated one from the Alexandria database"}, "ground_state": {"method": "r²SCAN", "program": "dft", "energy_above_hull_meV_per_atom": 83, "magnetic_order": "antiferromagnetic"}, "notes_on_the_results": {"notes": ["At Ti, a coarser mesh of k-points may change the gradient by up to a quarter, or by 0.04 × 10²¹ V/m² where it is small.", "The gradients are those of the magnetic state, whose order, uneven filling of the orbitals or slight distortion can give a site a gradient or an asymmetry that the structure's symmetry forbids. Where it makes a site's atoms differ, the largest is given. Vzz runs from +0.30 to +1.23 at Sc1 and from ±0.25 to 1.38 at Sc3. An NQR line leaves out the hyperfine field of that order, which would split it.", "Where the asymmetry is near 1, Vzz's sign and axis say little.", "The remaining notes are on the crystal's structure and ground state.", "In its magnetic order, a distortion shifts atoms by up to 0.03 Å, which is averaged out in the structure that is given."]}, "run_times": {"this_property": ["r²SCAN single point with electric field gradients, 2 runs (16 atoms, spin-polarised): 2.0 min (280 k-points) and 2.4 min (576 k-points) on 16 vCPUs (Intel Xeon)."]}}